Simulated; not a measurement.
{"formula": "Y5ScSe6", "space_group": "C2/m", "property": "plasma frequency and Fermi velocity", "method": {"name": "r²SCAN", "program": "The DFT code and BoltzTraP2 26.3.1", "known_error": "In our tests on 28 metals, its plasma frequencies missed the measured ones by 13% in the median and were mostly too high, most of all in the magnets Fe and FeSn, at 1.7 and 2.6 times the measured."}, "notes": ["BoltzTraP2 interpolated the bands from 12530 irreducible k-points. The sums over the Fermi surface are at 300 K, without spin–orbit coupling. The plasma frequency is Drude's, unscreened. All electrons are taken to have one mean free path λ, which isn't calculated. Correlations that make electrons heavier are left out."], "structure": {"cell": {"a": 6.986, "b": 12.141, "c": 7.005, "beta": 109.59}, "sites": [["Y", "2a", 0, 0, 0], ["Y", "4g", 0, 0.3284, 0], ["Y", "4h", 0, 0.1666, 0.5], ["Sc", "2d", 0, 0.5, 0.5], ["Se", "4i", 0.2584, 0, 0.7478], ["Se", "8j", 0.2431, 0.338, 0.7433]], "relaxed_in": "r²SCAN", "starting_structure": "a calculated one from the Alexandria database"}, "values": {"plasma_frequency_eV": 5.5, "rms_fermi_velocity_1e5_m_per_s": 7.18, "resistivity_times_mean_free_path_1e-16_ohm_m2": 12.3, "lowest_plasma_frequency_eV": 5.37, "highest_plasma_frequency_eV": 5.69, "resistivity_times_mean_free_path_along_best_axis_1e-16_ohm_m2": 11.7, "resistivity_times_mean_free_path_along_worst_axis_1e-16_ohm_m2": 12.7}, "ground_state": {"method": "r²SCAN", "program": "dft", "energy_above_hull_meV_per_atom": 13, "magnetic_order": "none"}, "notes_on_the_results": {"notes": ["The plasma frequency is 5.69 eV at 8° from [101], 5.44 at 8° from [10−1] and 5.37 along b, with a root mean square of 5.50. On their own k-mesh, these sums have 0.52 states per eV and atom at the Fermi level.", "The resistivity times λ is 11.7 × 10⁻¹⁶ Ω m² at 4° from [101], 12.6 at 4° from [10−1] and 12.7 along b, with a harmonic mean of 12.3."]}, "run_times": {"this_property": ["r²SCAN single point with band energies, 19 runs (12 atoms, 192 k-points): from 10 s (bands at 94 k-points) to 91 s (bands at 1,790 k-points) on 16 vCPUs (AMD EPYC), summing to 17 min.", "BoltzTraP2, band interpolation and Boltzmann transport, 4 runs (12 atoms, 7 bands): from 6 s (94 irreducible k-points) to 14 s (1,642 irreducible k-points) on 4 vCPUs (Intel Xeon), summing to 34 s.", "BoltzTraP2, band interpolation and Boltzmann transport, 2 runs (12 atoms, 7 bands): 88 s (4,578 irreducible k-points) and 6.2 min (12,530 irreducible k-points) on 32 vCPUs.", "Together these used 8.7 vCPU-hours."]}}